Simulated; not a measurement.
{"formula": "CeSn3", "space_group": "Pm-3m", "property": "the elastic constants, and the bulk, shear and Young's moduli", "method": {"name": "small strains, starting from the crystal as relaxed in vdW-DF-cx", "program": "VASP 6.6.1", "run_in": "vdW-DF-cx", "as_run": ["VASP strained the relaxed crystal, in vdW-DF-cx."], "in_general": "The cell is strained slightly along each independent direction, its atoms are relaxed, and the elastic constants are read from the stresses, in the ground state's own method and magnetic order. The moduli are Hill's means for a dense polycrystal at 0 K. They say how a perfect crystal gives at first, and nothing of when it yields or breaks. Our DFT code, VASP or ABINIT gives the forces and stresses, and our own scripts fit the constants to them. Outside our DFT code they also relax the atoms, and they correct VASP's stress for its cutoff."}, "notes": ["VASP strained the relaxed crystal, in vdW-DF-cx."], "values": {"bulk_modulus_in_GPa": 67, "shear_modulus_in_GPa": 36, "Young's_modulus_in_GPa": 91}, "structure": {"cell": {"a": 4.656}, "sites": [["Ce", "1a", 0, 0, 0], ["Sn", "3c", 0, 0.5, 0.5]], "relaxed_in": "vdW-DF-cx", "starting_structure": "a measured one from the Crystallography Open Database"}, "notes_on_the_results": {"notes": ["Elastic constants in GPa (atoms relaxed under strains of about 2%): C₁₁ = 101, C₁₂ = 49.9, C₄₄ = 44.7.", "A polycrystal, by Hill's mean: bulk modulus 66.8 GPa, shear modulus 35.6 GPa, Young's modulus 90.6 GPa, Poisson's ratio 0.27."]}, "run_times": {"this_calculation": ["The learned potential PET-OMat, finite-difference Hessian to precondition DFT's relaxation, 5 runs (4 atoms): 1 s each on 4 vCPUs (AMD EPYC), summing to 5 s.", "VASP, vdW-DF-cx relaxation in a fixed cell for the elastic constants, 5 runs (4 atoms, 16×16×16 k-mesh, spin-polarised, 1 step): 2.9 to 17 min each on 16 vCPUs, summing to 53 min.", "Together these used 14 vCPU-hours."]}}